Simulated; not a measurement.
{"material": "amorphous Hf₀.₆Sc₀.₄O₁.₅₄N₀.₁₇ on GaN", "family": "amorphous insulators on GaN and silicon carbide", "design": {"channel": "GaN", "host": "Hf", "guest": "Sc", "share": 0.4, "nitrogen": 0.1}, "what": "one periodic stack of amorphous Hf₀.₆Sc₀.₄O₁.₅₄N₀.₁₇ and GaN(0001), with two interfaces", "formula": "Ga120Hf24Sc16H18N128O69", "method": "Quenched from the melt with the learned potential PET-MAD, and partly relaxed in r²SCAN with the channel's inner planes held. The barriers use this stack's line-up, HSE06 edges for the channel, and dielectric-dependent PBE0 edges for the vibrating glass. The channel is two mirrored halves, whose backs are capped with hydrogen and face each other across a gap.", "check_against_measurements": {"summary": "Barriers for holes were compared with 18 photoemission values from three groups, mostly of simple oxides on GaN. A change of insulator within one group's values was 0.63 eV off, against 1.03 eV for predicting no change, but among the metal oxides alone it was hardly better than predicting no change. Barriers for electrons failed the same check (1.6 eV off, no better than no change), and oxynitrides, the interface's own dipole and the other properties are unchecked.", "properties": {"barrier for holes": {"bar": "missed, with an error in a change of 0.63 eV, where 0.5 was allowed and predicting no change gives 1.03", "least_change_taken_as_resolved": "0.65 eV"}}, "failed": {"barrier for electrons": "an error in a change of 1.63 eV, against a bar of 0.50 and 1.60 for predicting no change"}}, "known_limit": "Against 12 measured cases on GaN and SiC, ten of this method's conduction edges were within about 0.8 eV, as often high as low. MgO's was about 3 eV too low, and that of an oxide of Al and Ti 1.5 eV too high. So a change in the barrier for electrons between insulators was no better than predicting none.", "caveats": ["By our own rule, a cell is partly crystallised if its cations' strongest Bragg peak is over half a perfect crystal's. Glassy ones have 0.15 to 0.4 of it, and some lie between.", "The hybrid's gaps of these glasses can miss those of real films by about 2 eV either way. Silica's is 9.9 eV against a measured 8.9 (Afanas'ev and Stesmans, 2000), and MgO's barriers on GaN are 2.3 eV for holes and 0.1 for electrons, against a measured 1.2 and 2.8 (Supardan and colleagues, 2019)."], "against_photoemission": "This very pair wasn't compared. In the check's HfO₂ on GaN, the barrier for holes is 0.31 eV above the median of 2 series of measurements (whose values span 1.3 eV). Nitrogen moves the valence edge, and this design may miss by another amount.", "quench_ps": 13.8, "partly_crystallised": false, "strongest_bragg_peak_of_the_cations": 0.307, "barriers_ev": {"electrons": 1.258, "holes": 0.67}, "r2scan_gap_at_one_k_point_ev": 2.169, "largest_force_left_ev_angstrom": 0.076, "structure_from_learned_potential": {"lattice_angstrom": [[9.567, 5.524, 0.0], [-9.567, 5.524, 0.0], [0.0, 0.0, 44.501]], "sites_fractional": [["Ga", 0.0019, 0.5028, 0.634], ["Ga", 0.1708, 0.8375, 0.6304], ["Ga", 0.0034, 0.0054, 0.6286], ["Ga", 0.1731, 0.3409, 0.6308], ["Ga", 0.3345, 0.6697, 0.6314], ["Ga", 0.3337, 0.171, 0.6298], ["Ga", 0.5066, 0.506, 0.6283], ["Ga", 0.6682, 0.8381, 0.631], ["Ga", 0.5012, 0.007, 0.6293], ["Ga", 0.6717, 0.3387, 0.6322], ["Ga", 0.8375, 0.6742, 0.629], ["Ga", 0.8338, 0.1682, 0.6327], ["N", 0.1675, 0.6677, 0.6169], ["N", 0.3344, 0.0045, 0.6153], ["N", 0.169, 0.1735, 0.6153], ["N", 0.3384, 0.5063, 0.616], ["N", 0.4999, 0.8368, 0.617], ["N", 0.5044, 0.3364, 0.6167], ["N", 0.67, 0.6741, 0.6151], ["N", 0.8342, 0.0044, 0.6162], ["N", 0.6705, 0.173, 0.6166], ["N", 0.8374, 0.5049, 0.6169], ["N", 0.0056, 0.8387, 0.6158], ["N", 0.0021, 0.3356, 0.618], ["Ga", 0.1663, 0.6661, 0.5728], ["Ga", 0.3332, 0.0003, 0.5718], ["Ga", 0.1671, 0.1679, 0.5718], ["Ga", 0.3336, 0.5008, 0.572], ["Ga", 0.4997, 0.8332, 0.5725], ["Ga", 0.5011, 0.3333, 0.5723], ["Ga", 0.6673, 0.6681, 0.5716], ["Ga", 0.8331, 0.001, 0.5723], ["Ga", 0.6678, 0.1681, 0.5725], ["Ga", 0.8342, 0.5002, 0.5728], ["Ga", 0.0011, 0.8339, 0.5719], ["Ga", 0.9999, 0.3336, 0.5733], ["N", 0.0, 0.5, 0.5578], ["N", 0.1667, 0.8333, 0.5578], ["N", 0.0, 0.0, 0.5578], ["N", 0.1667, 0.3333, 0.5578], ["N", 0.3333, 0.6667, 0.5578], ["N", 0.3333, 0.1667, 0.5578], ["N", 0.5, 0.5, 0.5578], ["N", 0.6667, 0.8333, 0.5578], ["N", 0.5, 0.0, 0.5578], ["N", 0.6667, 0.3333, 0.5578], ["N", 0.8333, 0.6667, 0.5578], ["N", 0.8333, 0.1667, 0.5578], ["Ga", 0.0, 0.5, 0.5138], ["Ga", 0.1667, 0.8333, 0.5138], ["Ga", 0.0, 0.0, 0.5138], ["Ga", 0.1667, 0.3333, 0.5138], ["Ga", 0.3333, 0.6667, 0.5138], ["Ga", 0.3333, 0.1667, 0.5138], ["Ga", 0.5, 0.5, 0.5138], ["Ga", 0.6667, 0.8333, 0.5138], ["Ga", 0.5, 0.0, 0.5138], ["Ga", 0.6667, 0.3333, 0.5138], ["Ga", 0.8333, 0.6667, 0.5138], ["Ga", 0.8333, 0.1667, 0.5138], ["N", 0.1667, 0.6667, 0.4994], ["N", 0.3333, 1.0, 0.4994], ["N", 0.1667, 0.1667, 0.4994], ["N", 0.3333, 0.5, 0.4994], ["N", 0.5, 0.8333, 0.4994], ["N", 0.5, 0.3333, 0.4994], ["N", 0.6667, 0.6667, 0.4994], ["N", 0.8333, 1.0, 0.4994], ["N", 0.6667, 0.1667, 0.4994], ["N", 0.8333, 0.5, 0.4994], ["N", 0.0, 0.8333, 0.4994], ["N", 1.0, 0.3333, 0.4994], ["Ga", 0.1667, 0.6667, 0.4554], ["Ga", 0.3333, 1.0, 0.4554], ["Ga", 0.1667, 0.1667, 0.4554], ["Ga", 0.3333, 0.5, 0.4554], ["Ga", 0.5, 0.8333, 0.4554], ["Ga", 0.5, 0.3333, 0.4554], ["Ga", 0.6667, 0.6667, 0.4554], ["Ga", 0.8333, 1.0, 0.4554], ["Ga", 0.6667, 0.1667, 0.4554], ["Ga", 0.8333, 0.5, 0.4554], ["Ga", 0.0, 0.8333, 0.4554], ["Ga", 1.0, 0.3333, 0.4554], ["N", 0.0, 0.5, 0.441], ["N", 0.1667, 0.8333, 0.441], ["N", 0.0, 0.0, 0.441], ["N", 0.1667, 0.3333, 0.441], ["N", 0.3333, 0.6667, 0.441], ["N", 0.3333, 0.1667, 0.441], ["N", 0.5, 0.5, 0.441], ["N", 0.6667, 0.8333, 0.441], ["N", 0.5, 0.0, 0.441], ["N", 0.6667, 0.3333, 0.441], ["N", 0.8333, 0.6667, 0.441], ["N", 0.8333, 0.1667, 0.441], ["Ga", 0.0, 0.5, 0.397], ["Ga", 0.1667, 0.8333, 0.397], ["Ga", 0.0, 0.0, 0.397], ["Ga", 0.1667, 0.3333, 0.397], ["Ga", 0.3333, 0.6667, 0.397], ["Ga", 0.3333, 0.1667, 0.397], ["Ga", 0.5, 0.5, 0.397], ["Ga", 0.6667, 0.8333, 0.397], ["Ga", 0.5, 0.0, 0.397], ["Ga", 0.6667, 0.3333, 0.397], ["Ga", 0.8333, 0.6667, 0.397], ["Ga", 0.8333, 0.1667, 0.397], ["N", 0.1667, 0.6667, 0.3827], ["N", 0.3333, 1.0, 0.3827], ["N", 0.1667, 0.1667, 0.3827], ["N", 0.3333, 0.5, 0.3827], ["N", 0.5, 0.8333, 0.3827], ["N", 0.5, 0.3333, 0.3827], ["N", 0.6667, 0.6667, 0.3827], ["N", 0.8333, 1.0, 0.3827], ["N", 0.6667, 0.1667, 0.3827], ["N", 0.8333, 0.5, 0.3827], ["N", 0.0, 0.8333, 0.3827], ["N", 1.0, 0.3333, 0.3827], ["H", 0.3333, 1.0, 0.3597], ["H", 0.1667, 0.1667, 0.3597], ["H", 0.3333, 0.5, 0.3597], ["H", 0.5, 0.8333, 0.3597], ["H", 0.6667, 0.6667, 0.3597], ["H", 0.6667, 0.1667, 0.3597], ["H", 0.8333, 0.5, 0.3597], ["H", 0.0, 0.8333, 0.3597], ["H", 1.0, 0.3333, 0.3597], ["Ga", 0.9964, 0.497, 0.0001], ["Ga", 0.1675, 0.8351, 0.0018], ["Ga", 0.9971, 0.9981, 0.0014], ["Ga", 0.1603, 0.3289, 0.9994], ["Ga", 0.3294, 0.6629, 0.9991], ["Ga", 0.3313, 0.166, 0.0035], ["Ga", 0.4946, 0.4968, 0.0007], ["Ga", 0.6643, 0.8306, 0.0], ["Ga", 0.4982, 0.998, 0.0015], ["Ga", 0.6616, 0.3354, 0.998], ["Ga", 0.8347, 0.6663, 0.0015], ["Ga", 0.8289, 0.1653, 0.9997], ["N", 0.1636, 0.664, 0.0142], ["N", 0.3338, 0.9998, 0.0161], ["N", 0.1625, 0.1652, 0.0153], ["N", 0.3266, 0.4962, 0.0142], ["N", 0.4969, 0.8289, 0.0142], ["N", 0.4992, 0.334, 0.0153], ["N", 0.6648, 0.6646, 0.0142], ["N", 0.8291, 0.9988, 0.0142], ["N", 0.6642, 0.1698, 0.0136], ["N", 0.8302, 0.4968, 0.0141], ["N", 0.0001, 0.8333, 0.0155], ["N", 0.9951, 0.3308, 0.0144], ["Ga", 0.1665, 0.6659, 0.0582], ["Ga", 0.3336, 0.9998, 0.0593], ["Ga", 0.1659, 0.1669, 0.0588], ["Ga", 0.3321, 0.4993, 0.0581], ["Ga", 0.4995, 0.8323, 0.0582], ["Ga", 0.501, 0.334, 0.0587], ["Ga", 0.6664, 0.6665, 0.0583], ["Ga", 0.8327, 0.0001, 0.0583], ["Ga", 0.6668, 0.168, 0.0579], ["Ga", 0.8328, 0.499, 0.0581], ["Ga", 0.0003, 0.8335, 0.0589], ["Ga", 0.9996, 0.333, 0.0582], ["N", 0.0, 0.5, 0.0727], ["N", 0.1667, 0.8333, 0.0727], ["N", 0.0, 0.0, 0.0727], ["N", 0.1667, 0.3333, 0.0727], ["N", 0.3333, 0.6667, 0.0727], ["N", 0.3333, 0.1667, 0.0727], ["N", 0.5, 0.5, 0.0727], ["N", 0.6667, 0.8333, 0.0727], ["N", 0.5, 0.0, 0.0727], ["N", 0.6667, 0.3333, 0.0727], ["N", 0.8333, 0.6667, 0.0727], ["N", 0.8333, 0.1667, 0.0727], ["Ga", 0.0, 0.5, 0.1167], ["Ga", 0.1667, 0.8333, 0.1167], ["Ga", 0.0, 0.0, 0.1167], ["Ga", 0.1667, 0.3333, 0.1167], ["Ga", 0.3333, 0.6667, 0.1167], ["Ga", 0.3333, 0.1667, 0.1167], ["Ga", 0.5, 0.5, 0.1167], ["Ga", 0.6667, 0.8333, 0.1167], ["Ga", 0.5, 0.0, 0.1167], ["Ga", 0.6667, 0.3333, 0.1167], ["Ga", 0.8333, 0.6667, 0.1167], ["Ga", 0.8333, 0.1667, 0.1167], ["N", 0.1667, 0.6667, 0.1311], ["N", 0.3333, 1.0, 0.1311], ["N", 0.1667, 0.1667, 0.1311], ["N", 0.3333, 0.5, 0.1311], ["N", 0.5, 0.8333, 0.1311], ["N", 0.5, 0.3333, 0.1311], ["N", 0.6667, 0.6667, 0.1311], ["N", 0.8333, 1.0, 0.1311], ["N", 0.6667, 0.1667, 0.1311], ["N", 0.8333, 0.5, 0.1311], ["N", 0.0, 0.8333, 0.1311], ["N", 1.0, 0.3333, 0.1311], ["Ga", 0.1667, 0.6667, 0.1751], ["Ga", 0.3333, 1.0, 0.1751], ["Ga", 0.1667, 0.1667, 0.1751], ["Ga", 0.3333, 0.5, 0.1751], ["Ga", 0.5, 0.8333, 0.1751], ["Ga", 0.5, 0.3333, 0.1751], ["Ga", 0.6667, 0.6667, 0.1751], ["Ga", 0.8333, 1.0, 0.1751], ["Ga", 0.6667, 0.1667, 0.1751], ["Ga", 0.8333, 0.5, 0.1751], ["Ga", 0.0, 0.8333, 0.1751], ["Ga", 1.0, 0.3333, 0.1751], ["N", 0.0, 0.5, 0.1895], ["N", 0.1667, 0.8333, 0.1895], ["N", 0.0, 0.0, 0.1895], ["N", 0.1667, 0.3333, 0.1895], ["N", 0.3333, 0.6667, 0.1895], ["N", 0.3333, 0.1667, 0.1895], ["N", 0.5, 0.5, 0.1895], ["N", 0.6667, 0.8333, 0.1895], ["N", 0.5, 0.0, 0.1895], ["N", 0.6667, 0.3333, 0.1895], ["N", 0.8333, 0.6667, 0.1895], ["N", 0.8333, 0.1667, 0.1895], ["Ga", 0.0, 0.5, 0.2335], ["Ga", 0.1667, 0.8333, 0.2335], ["Ga", 0.0, 0.0, 0.2335], ["Ga", 0.1667, 0.3333, 0.2335], ["Ga", 0.3333, 0.6667, 0.2335], ["Ga", 0.3333, 0.1667, 0.2335], ["Ga", 0.5, 0.5, 0.2335], ["Ga", 0.6667, 0.8333, 0.2335], ["Ga", 0.5, 0.0, 0.2335], ["Ga", 0.6667, 0.3333, 0.2335], ["Ga", 0.8333, 0.6667, 0.2335], ["Ga", 0.8333, 0.1667, 0.2335], ["N", 0.1667, 0.6667, 0.2478], ["N", 0.3333, 1.0, 0.2478], ["N", 0.1667, 0.1667, 0.2478], ["N", 0.3333, 0.5, 0.2478], ["N", 0.5, 0.8333, 0.2478], ["N", 0.5, 0.3333, 0.2478], ["N", 0.6667, 0.6667, 0.2478], ["N", 0.8333, 1.0, 0.2478], ["N", 0.6667, 0.1667, 0.2478], ["N", 0.8333, 0.5, 0.2478], ["N", 0.0, 0.8333, 0.2478], ["N", 1.0, 0.3333, 0.2478], ["H", 0.3333, 1.0, 0.2708], ["H", 0.1667, 0.1667, 0.2708], ["H", 0.3333, 0.5, 0.2708], ["H", 0.5, 0.8333, 0.2708], ["H", 0.6667, 0.6667, 0.2708], ["H", 0.6667, 0.1667, 0.2708], ["H", 0.8333, 0.5, 0.2708], ["H", 0.0, 0.8333, 0.2708], ["H", 1.0, 0.3333, 0.2708], ["O", 0.996, 0.661, 0.9092], ["Hf", 0.357, 0.0135, 0.9333], ["Sc", 0.1445, 0.1365, 0.9347], ["O", 0.9716, 0.3022, 0.7321], ["Sc", 0.4671, 0.3433, 0.9306], ["O", 0.6501, 0.3678, 0.956], ["O", 0.3275, 0.1631, 0.9623], ["Hf", 0.9865, 0.6311, 0.7571], ["O", 0.5252, 0.5189, 0.6704], ["O", 0.6909, 0.0763, 0.7846], ["O", 0.0756, 0.2355, 0.9045], ["O", 0.4497, 0.6739, 0.7296], ["Hf", 0.6375, 0.9258, 0.8202], ["N", 0.6965, 0.6291, 0.9127], ["Sc", 0.5926, 0.531, 0.8733], ["N", 0.4155, 0.9219, 0.7306], ["O", 0.5051, 0.442, 0.7859], ["Hf", 0.095, 0.8295, 0.8757], ["O", 0.4095, 0.8975, 0.7928], ["O", 0.6962, 0.3667, 0.6749], ["O", 0.4896, 0.7581, 0.8436], ["O", 0.9914, 0.9826, 0.9599], ["Hf", 0.9946, 0.5093, 0.8684], ["Sc", 0.4858, 0.6431, 0.9322], ["O", 0.5375, 0.0735, 0.9071], ["N", 0.8369, 0.9973, 0.8353], ["Sc", 0.3359, 0.0101, 0.6937], ["Hf", 0.8476, 0.1058, 0.7487], ["O", 0.5403, 0.2593, 0.745], ["O", 0.8105, 0.64, 0.7804], ["N", 0.2636, 0.8486, 0.9052], ["Hf", 0.6559, 0.9926, 0.9293], ["O", 0.3249, 0.6491, 0.6747], ["O", 0.7196, 0.9144, 0.7305], ["O", 0.8529, 0.3928, 0.9046], ["O", 0.5336, 0.4898, 0.7265], ["Sc", 0.6796, 0.4305, 0.7702], ["O", 0.2537, 0.3713, 0.7301], ["O", 0.816, 0.4866, 0.728], ["O", 0.7002, 0.1456, 0.7294], ["O", 0.8253, 0.6953, 0.6699], ["Hf", 0.7925, 0.5204, 0.9277], ["O", 0.6109, 0.366, 0.8918], ["O", 0.2154, 0.2655, 0.7873], ["O", 0.6061, 0.276, 0.8043], ["O", 0.7797, 0.7129, 0.7233], ["O", 0.9968, 0.0541, 0.73], ["Hf", 0.3561, 0.7402, 0.7589], ["Hf", 0.8844, 0.7504, 0.8189], ["O", 0.2139, 0.3541, 0.6724], ["Hf", 0.0286, 0.109, 0.8125], ["O", 0.0896, 0.7958, 0.7879], ["N", 0.154, 0.6021, 0.7454], ["Hf", 0.2608, 0.9344, 0.8139], ["Hf", 0.6985, 0.5354, 0.6966], ["O", 0.9963, 0.4914, 0.9577], ["O", 0.7777, 0.9282, 0.9074], ["O", 0.1402, 0.4744, 0.8496], ["Sc", 0.164, 0.6679, 0.6951], ["Sc", 0.6129, 0.9775, 0.698], ["O", 0.2004, 0.845, 0.961], ["Hf", 0.8489, 0.3386, 0.6992], ["Hf", 0.3768, 0.5174, 0.6964], ["N", 0.3126, 0.0927, 0.7814], ["Hf", 0.1455, 0.399, 0.7635], ["O", 0.9603, 0.9447, 0.7847], ["Hf", 0.1707, 0.6774, 0.9335], ["Hf", 0.9746, 0.3166, 0.9306], ["O", 0.9661, 0.2309, 0.7879], ["Hf", 0.5158, 0.0774, 0.7609], ["Sc", 0.1527, 0.1694, 0.6938], ["O", 0.2457, 0.8129, 0.8492], ["O", 0.4972, 0.0215, 0.6709], ["Sc", 0.474, 0.5954, 0.8139], ["O", 0.3113, 0.1551, 0.6708], ["N", 0.9506, 0.655, 0.8504], ["O", 0.5866, 0.7694, 0.7872], ["O", 0.6668, 0.8259, 0.9577], ["O", 0.2558, 0.1112, 0.7246], ["O", 0.3152, 0.1572, 0.9108], ["Hf", 0.6799, 0.2238, 0.879], ["O", 0.3641, 0.1063, 0.8417], ["O", 0.0732, 0.9296, 0.837], ["Sc", 0.7975, 0.2753, 0.8058], ["O", 0.8376, 0.3352, 0.8484], ["O", 0.4703, 0.4867, 0.9598], ["O", 0.5978, 0.0465, 0.8504], ["O", 0.8577, 0.6753, 0.9604], ["O", 0.8163, 0.1606, 0.9576], ["O", 0.8062, 0.1652, 0.6748], ["Sc", 0.6316, 0.7036, 0.748], ["Sc", 0.8421, 0.8745, 0.6953], ["N", 0.0045, 0.4985, 0.6768], ["O", 0.6746, 0.8593, 0.6727], ["O", 0.5021, 0.8115, 0.9094], ["O", 0.1957, 0.8384, 0.6721], ["O", 0.684, 0.6508, 0.8366], ["O", 0.4045, 0.4728, 0.9016], ["O", 0.3226, 0.6542, 0.957], ["O", 0.1186, 0.2923, 0.9587], ["O", 0.505, 0.9977, 0.9601], ["O", 0.0041, 0.0148, 0.6702], ["Hf", 0.4065, 0.2576, 0.8137], ["O", 0.3987, 0.4171, 0.8439], ["Sc", 0.426, 0.8691, 0.8731], ["Sc", 0.3775, 0.2958, 0.7491], ["Hf", 0.225, 0.3836, 0.8719], ["O", 0.1166, 0.197, 0.8517], ["O", 0.8051, 0.1562, 0.8995], ["O", 0.1288, 0.5019, 0.9062], ["Sc", 0.9216, 0.0595, 0.878], ["Hf", 0.1104, 0.9687, 0.7537], ["O", 0.014, 0.9371, 0.9014], ["Hf", 0.8455, 0.8239, 0.9312], ["O", 0.8781, 0.4429, 0.7826], ["O", 0.3055, 0.5604, 0.7869], ["O", 0.0664, 0.8023, 0.7293]]}, "structure_after_r2scan": {"lattice_angstrom": [[9.567, 5.524, 0.0], [-9.567, 5.524, 0.0], [0.0, 0.0, 44.501]], "sites_fractional": [["Ga", 0.0, 0.5003, 0.6334], ["Ga", 0.17, 0.8359, 0.6301], ["Ga", 0.0019, 0.0041, 0.6288], ["Ga", 0.1716, 0.3382, 0.6305], ["Ga", 0.333, 0.6674, 0.6312], ["Ga", 0.3321, 0.1687, 0.6297], ["Ga", 0.5049, 0.5045, 0.6281], ["Ga", 0.6675, 0.8368, 0.6309], ["Ga", 0.5004, 0.0053, 0.6292], ["Ga", 0.6704, 0.3373, 0.632], ["Ga", 0.8357, 0.6721, 0.6292], ["Ga", 0.8321, 0.1669, 0.6323], ["N", 0.1666, 0.6663, 0.6167], ["N", 0.3336, 0.0029, 0.6151], ["N", 0.1678, 0.1713, 0.6152], ["N", 0.3369, 0.5044, 0.6157], ["N", 0.499, 0.8351, 0.6169], ["N", 0.5029, 0.3349, 0.6167], ["N", 0.669, 0.6727, 0.615], ["N", 0.8333, 0.0031, 0.616], ["N", 0.6691, 0.1718, 0.6163], ["N", 0.8356, 0.5035, 0.6166], ["N", 0.0043, 0.8373, 0.6159], ["N", 0.001, 0.3337, 0.6176], ["Ga", 0.1662, 0.666, 0.5728], ["Ga", 0.3332, 0.0002, 0.5719], ["Ga", 0.1669, 0.1676, 0.5719], ["Ga", 0.3334, 0.5006, 0.572], ["Ga", 0.4997, 0.8331, 0.5726], ["Ga", 0.5009, 0.3331, 0.5724], ["Ga", 0.6673, 0.6681, 0.5717], ["Ga", 0.833, 0.0009, 0.5724], ["Ga", 0.6676, 0.168, 0.5725], ["Ga", 0.834, 0.5002, 0.5728], ["Ga", 0.0009, 0.8338, 0.5721], ["Ga", 0.9998, 0.3332, 0.5732], ["N", 0.0, 0.5, 0.5578], ["N", 0.1667, 0.8333, 0.5578], ["N", 0.0, 0.0, 0.5578], ["N", 0.1667, 0.3333, 0.5578], ["N", 0.3333, 0.6667, 0.5578], ["N", 0.3333, 0.1667, 0.5578], ["N", 0.5, 0.5, 0.5578], ["N", 0.6667, 0.8333, 0.5578], ["N", 0.5, 0.0, 0.5578], ["N", 0.6667, 0.3333, 0.5578], ["N", 0.8333, 0.6667, 0.5578], ["N", 0.8333, 0.1667, 0.5578], ["Ga", 0.0, 0.5, 0.5138], ["Ga", 0.1667, 0.8333, 0.5138], ["Ga", 0.0, 0.0, 0.5138], ["Ga", 0.1667, 0.3333, 0.5138], ["Ga", 0.3333, 0.6667, 0.5138], ["Ga", 0.3333, 0.1667, 0.5138], ["Ga", 0.5, 0.5, 0.5138], ["Ga", 0.6667, 0.8333, 0.5138], ["Ga", 0.5, 0.0, 0.5138], ["Ga", 0.6667, 0.3333, 0.5138], ["Ga", 0.8333, 0.6667, 0.5138], ["Ga", 0.8333, 0.1667, 0.5138], ["N", 0.1667, 0.6667, 0.4994], ["N", 0.3333, 1.0, 0.4994], ["N", 0.1667, 0.1667, 0.4994], ["N", 0.3333, 0.5, 0.4994], ["N", 0.5, 0.8333, 0.4994], ["N", 0.5, 0.3333, 0.4994], ["N", 0.6667, 0.6667, 0.4994], ["N", 0.8333, 1.0, 0.4994], ["N", 0.6667, 0.1667, 0.4994], ["N", 0.8333, 0.5, 0.4994], ["N", 0.0, 0.8333, 0.4994], ["N", 1.0, 0.3333, 0.4994], ["Ga", 0.1667, 0.6667, 0.4554], ["Ga", 0.3333, 1.0, 0.4554], ["Ga", 0.1667, 0.1667, 0.4554], ["Ga", 0.3333, 0.5, 0.4554], ["Ga", 0.5, 0.8333, 0.4554], ["Ga", 0.5, 0.3333, 0.4554], ["Ga", 0.6667, 0.6667, 0.4554], ["Ga", 0.8333, 1.0, 0.4554], ["Ga", 0.6667, 0.1667, 0.4554], ["Ga", 0.8333, 0.5, 0.4554], ["Ga", 0.0, 0.8333, 0.4554], ["Ga", 1.0, 0.3333, 0.4554], ["N", 0.0, 0.5, 0.441], ["N", 0.1667, 0.8333, 0.441], ["N", 0.0, 0.0, 0.441], ["N", 0.1667, 0.3333, 0.441], ["N", 0.3333, 0.6667, 0.441], ["N", 0.3333, 0.1667, 0.441], ["N", 0.5, 0.5, 0.441], ["N", 0.6667, 0.8333, 0.441], ["N", 0.5, 0.0, 0.441], ["N", 0.6667, 0.3333, 0.441], ["N", 0.8333, 0.6667, 0.441], ["N", 0.8333, 0.1667, 0.441], ["Ga", 0.0, 0.5, 0.397], ["Ga", 0.1667, 0.8333, 0.397], ["Ga", 0.0, 0.0, 0.397], ["Ga", 0.1667, 0.3333, 0.397], ["Ga", 0.3333, 0.6667, 0.397], ["Ga", 0.3333, 0.1667, 0.397], ["Ga", 0.5, 0.5, 0.397], ["Ga", 0.6667, 0.8333, 0.397], ["Ga", 0.5, 0.0, 0.397], ["Ga", 0.6667, 0.3333, 0.397], ["Ga", 0.8333, 0.6667, 0.397], ["Ga", 0.8333, 0.1667, 0.397], ["N", 0.1667, 0.6667, 0.3827], ["N", 0.3333, 1.0, 0.3827], ["N", 0.1667, 0.1667, 0.3827], ["N", 0.3333, 0.5, 0.3827], ["N", 0.5, 0.8333, 0.3827], ["N", 0.5, 0.3333, 0.3827], ["N", 0.6667, 0.6667, 0.3827], ["N", 0.8333, 1.0, 0.3827], ["N", 0.6667, 0.1667, 0.3827], ["N", 0.8333, 0.5, 0.3827], ["N", 0.0, 0.8333, 0.3827], ["N", 1.0, 0.3333, 0.3827], ["H", 0.3333, 1.0, 0.3597], ["H", 0.1667, 0.1667, 0.3597], ["H", 0.3333, 0.5, 0.3597], ["H", 0.5, 0.8333, 0.3597], ["H", 0.6667, 0.6667, 0.3597], ["H", 0.6667, 0.1667, 0.3597], ["H", 0.8333, 0.5, 0.3597], ["H", 0.0, 0.8333, 0.3597], ["H", 1.0, 0.3333, 0.3597], ["Ga", 0.9974, 0.4954, 0.9997], ["Ga", 0.1688, 0.8335, 0.0012], ["Ga", 0.9986, 0.9967, 0.0012], ["Ga", 0.1619, 0.3277, 0.999], ["Ga", 0.3313, 0.6617, 0.999], ["Ga", 0.3326, 0.1646, 0.003], ["Ga", 0.496, 0.4949, 0.0004], ["Ga", 0.666, 0.8288, 0.9997], ["Ga", 0.5, 0.9965, 0.001], ["Ga", 0.6629, 0.3339, 0.9977], ["Ga", 0.8367, 0.6648, 0.0011], ["Ga", 0.8302, 0.1635, 0.9993], ["N", 0.1649, 0.6625, 0.0139], ["N", 0.3353, 0.9983, 0.0157], ["N", 0.1641, 0.1641, 0.0151], ["N", 0.3284, 0.4949, 0.0141], ["N", 0.499, 0.8278, 0.014], ["N", 0.5005, 0.3323, 0.015], ["N", 0.6667, 0.6629, 0.0139], ["N", 0.8306, 0.9973, 0.0141], ["N", 0.6658, 0.1684, 0.0133], ["N", 0.8314, 0.4953, 0.0139], ["N", 0.0017, 0.832, 0.0152], ["N", 0.9965, 0.3294, 0.0141], ["Ga", 0.1666, 0.6658, 0.058], ["Ga", 0.3338, 0.9997, 0.059], ["Ga", 0.1661, 0.1669, 0.0586], ["Ga", 0.3322, 0.4992, 0.058], ["Ga", 0.4997, 0.8322, 0.0581], ["Ga", 0.5011, 0.3338, 0.0585], ["Ga", 0.6666, 0.6663, 0.0581], ["Ga", 0.8328, 0.9999, 0.0581], ["Ga", 0.6669, 0.1679, 0.0577], ["Ga", 0.8329, 0.4988, 0.058], ["Ga", 0.0005, 0.8333, 0.0587], ["Ga", 0.9997, 0.3328, 0.058], ["N", 0.0, 0.5, 0.0727], ["N", 0.1667, 0.8333, 0.0727], ["N", 0.0, 0.0, 0.0727], ["N", 0.1667, 0.3333, 0.0727], ["N", 0.3333, 0.6667, 0.0727], ["N", 0.3333, 0.1667, 0.0727], ["N", 0.5, 0.5, 0.0727], ["N", 0.6667, 0.8333, 0.0727], ["N", 0.5, 0.0, 0.0727], ["N", 0.6667, 0.3333, 0.0727], ["N", 0.8333, 0.6667, 0.0727], ["N", 0.8333, 0.1667, 0.0727], ["Ga", 0.0, 0.5, 0.1167], ["Ga", 0.1667, 0.8333, 0.1167], ["Ga", 0.0, 0.0, 0.1167], ["Ga", 0.1667, 0.3333, 0.1167], ["Ga", 0.3333, 0.6667, 0.1167], ["Ga", 0.3333, 0.1667, 0.1167], ["Ga", 0.5, 0.5, 0.1167], ["Ga", 0.6667, 0.8333, 0.1167], ["Ga", 0.5, 0.0, 0.1167], ["Ga", 0.6667, 0.3333, 0.1167], ["Ga", 0.8333, 0.6667, 0.1167], ["Ga", 0.8333, 0.1667, 0.1167], ["N", 0.1667, 0.6667, 0.1311], ["N", 0.3333, 1.0, 0.1311], ["N", 0.1667, 0.1667, 0.1311], ["N", 0.3333, 0.5, 0.1311], ["N", 0.5, 0.8333, 0.1311], ["N", 0.5, 0.3333, 0.1311], ["N", 0.6667, 0.6667, 0.1311], ["N", 0.8333, 1.0, 0.1311], ["N", 0.6667, 0.1667, 0.1311], ["N", 0.8333, 0.5, 0.1311], ["N", 0.0, 0.8333, 0.1311], ["N", 1.0, 0.3333, 0.1311], ["Ga", 0.1667, 0.6667, 0.1751], ["Ga", 0.3333, 1.0, 0.1751], ["Ga", 0.1667, 0.1667, 0.1751], ["Ga", 0.3333, 0.5, 0.1751], ["Ga", 0.5, 0.8333, 0.1751], ["Ga", 0.5, 0.3333, 0.1751], ["Ga", 0.6667, 0.6667, 0.1751], ["Ga", 0.8333, 1.0, 0.1751], ["Ga", 0.6667, 0.1667, 0.1751], ["Ga", 0.8333, 0.5, 0.1751], ["Ga", 0.0, 0.8333, 0.1751], ["Ga", 1.0, 0.3333, 0.1751], ["N", 0.0, 0.5, 0.1895], ["N", 0.1667, 0.8333, 0.1895], ["N", 0.0, 0.0, 0.1895], ["N", 0.1667, 0.3333, 0.1895], ["N", 0.3333, 0.6667, 0.1895], ["N", 0.3333, 0.1667, 0.1895], ["N", 0.5, 0.5, 0.1895], ["N", 0.6667, 0.8333, 0.1895], ["N", 0.5, 0.0, 0.1895], ["N", 0.6667, 0.3333, 0.1895], ["N", 0.8333, 0.6667, 0.1895], ["N", 0.8333, 0.1667, 0.1895], ["Ga", 0.0, 0.5, 0.2335], ["Ga", 0.1667, 0.8333, 0.2335], ["Ga", 0.0, 0.0, 0.2335], ["Ga", 0.1667, 0.3333, 0.2335], ["Ga", 0.3333, 0.6667, 0.2335], ["Ga", 0.3333, 0.1667, 0.2335], ["Ga", 0.5, 0.5, 0.2335], ["Ga", 0.6667, 0.8333, 0.2335], ["Ga", 0.5, 0.0, 0.2335], ["Ga", 0.6667, 0.3333, 0.2335], ["Ga", 0.8333, 0.6667, 0.2335], ["Ga", 0.8333, 0.1667, 0.2335], ["N", 0.1667, 0.6667, 0.2478], ["N", 0.3333, 1.0, 0.2478], ["N", 0.1667, 0.1667, 0.2478], ["N", 0.3333, 0.5, 0.2478], ["N", 0.5, 0.8333, 0.2478], ["N", 0.5, 0.3333, 0.2478], ["N", 0.6667, 0.6667, 0.2478], ["N", 0.8333, 1.0, 0.2478], ["N", 0.6667, 0.1667, 0.2478], ["N", 0.8333, 0.5, 0.2478], ["N", 0.0, 0.8333, 0.2478], ["N", 1.0, 0.3333, 0.2478], ["H", 0.3333, 1.0, 0.2708], ["H", 0.1667, 0.1667, 0.2708], ["H", 0.3333, 0.5, 0.2708], ["H", 0.5, 0.8333, 0.2708], ["H", 0.6667, 0.6667, 0.2708], ["H", 0.6667, 0.1667, 0.2708], ["H", 0.8333, 0.5, 0.2708], ["H", 0.0, 0.8333, 0.2708], ["H", 1.0, 0.3333, 0.2708], ["O", 0.002, 0.6528, 0.9076], ["Hf", 0.3603, 0.0082, 0.9328], ["Sc", 0.1484, 0.1327, 0.9346], ["O", 0.97, 0.2931, 0.7308], ["Sc", 0.4725, 0.3393, 0.9303], ["O", 0.6533, 0.3629, 0.9555], ["O", 0.3303, 0.1611, 0.9618], ["Hf", 0.9873, 0.6265, 0.7569], ["O", 0.5212, 0.5166, 0.67], ["O", 0.6915, 0.0683, 0.7841], ["O", 0.0789, 0.2298, 0.904], ["O", 0.4455, 0.6752, 0.7283], ["Hf", 0.6407, 0.9195, 0.8199], ["N", 0.7064, 0.6261, 0.9117], ["Sc", 0.5978, 0.5271, 0.8734], ["N", 0.4135, 0.9209, 0.7301], ["O", 0.5085, 0.4346, 0.7861], ["Hf", 0.0995, 0.8247, 0.8755], ["O", 0.4131, 0.8942, 0.7922], ["O", 0.6933, 0.3638, 0.6743], ["O", 0.4907, 0.7527, 0.8428], ["O", 0.9946, 0.9809, 0.9597], ["Hf", 0.9985, 0.5048, 0.8683], ["Sc", 0.4864, 0.6384, 0.9323], ["O", 0.5402, 0.0666, 0.9063], ["N", 0.8419, 0.9946, 0.8345], ["Sc", 0.3344, 0.0077, 0.6937], ["Hf", 0.8446, 0.0995, 0.7485], ["O", 0.5402, 0.2569, 0.7445], ["O", 0.8194, 0.6315, 0.7815], ["N", 0.2683, 0.8429, 0.9048], ["Hf", 0.66, 0.9881, 0.9289], ["O", 0.32, 0.6434, 0.6738], ["O", 0.7167, 0.9089, 0.7299], ["O", 0.8566, 0.387, 0.9043], ["O", 0.5253, 0.486, 0.7259], ["Sc", 0.683, 0.4235, 0.7704], ["O", 0.2495, 0.3639, 0.7291], ["O", 0.8134, 0.4823, 0.7277], ["O", 0.6971, 0.1392, 0.729], ["O", 0.8202, 0.6893, 0.67], ["Hf", 0.7998, 0.5169, 0.9277], ["O", 0.6149, 0.3607, 0.8914], ["O", 0.2103, 0.2614, 0.7848], ["O", 0.611, 0.267, 0.8034], ["O", 0.7734, 0.7052, 0.7237], ["O", 0.9934, 0.0437, 0.73], ["Hf", 0.3491, 0.7354, 0.7582], ["Hf", 0.8841, 0.7447, 0.8195], ["O", 0.2122, 0.3487, 0.6717], ["Hf", 0.0327, 0.1047, 0.8119], ["O", 0.1045, 0.7949, 0.7854], ["N", 0.1516, 0.5942, 0.7429], ["Hf", 0.265, 0.9294, 0.8142], ["Hf", 0.6925, 0.5296, 0.697], ["O", 0.9968, 0.4881, 0.9572], ["O", 0.7809, 0.9229, 0.9067], ["O", 0.1421, 0.4645, 0.8493], ["Sc", 0.1582, 0.6634, 0.6946], ["Sc", 0.6078, 0.9712, 0.6982], ["O", 0.2025, 0.8412, 0.9604], ["Hf", 0.8471, 0.3351, 0.6991], ["Hf", 0.372, 0.5125, 0.6963], ["N", 0.3167, 0.093, 0.7821], ["Hf", 0.1418, 0.3915, 0.7626], ["O", 0.9654, 0.9358, 0.7852], ["Hf", 0.1746, 0.6725, 0.9332], ["Hf", 0.9787, 0.3125, 0.9304], ["O", 0.9642, 0.2224, 0.7873], ["Hf", 0.517, 0.0751, 0.7609], ["Sc", 0.1503, 0.1659, 0.6945], ["O", 0.2498, 0.8064, 0.849], ["O", 0.4949, 0.0172, 0.6704], ["Sc", 0.472, 0.5883, 0.8136], ["O", 0.3066, 0.1497, 0.6704], ["N", 0.9537, 0.6491, 0.8497], ["O", 0.5939, 0.7627, 0.7875], ["O", 0.67, 0.8221, 0.9572], ["O", 0.2549, 0.1059, 0.7248], ["O", 0.3188, 0.1525, 0.9101], ["Hf", 0.6851, 0.219, 0.8789], ["O", 0.3759, 0.0994, 0.8422], ["O", 0.0792, 0.9223, 0.8367], ["Sc", 0.8034, 0.2674, 0.8058], ["O", 0.8408, 0.3326, 0.848], ["O", 0.475, 0.4833, 0.9595], ["O", 0.6048, 0.0429, 0.8498], ["O", 0.8639, 0.6724, 0.96], ["O", 0.8201, 0.1567, 0.9572], ["O", 0.8028, 0.1647, 0.6739], ["Sc", 0.6231, 0.6983, 0.7472], ["Sc", 0.8411, 0.8696, 0.696], ["N", 0.0002, 0.4938, 0.6758], ["O", 0.675, 0.8578, 0.6723], ["O", 0.5073, 0.8064, 0.9087], ["O", 0.1949, 0.8359, 0.6715], ["O", 0.6845, 0.6443, 0.8362], ["O", 0.4108, 0.4699, 0.9013], ["O", 0.3265, 0.6509, 0.9569], ["O", 0.1231, 0.2905, 0.9583], ["O", 0.5082, 0.9933, 0.9597], ["O", 0.0009, 0.0132, 0.6701], ["Hf", 0.4176, 0.2515, 0.8148], ["O", 0.4002, 0.4106, 0.8434], ["Sc", 0.432, 0.867, 0.8727], ["Sc", 0.3747, 0.2919, 0.7503], ["Hf", 0.2288, 0.3767, 0.8719], ["O", 0.1213, 0.1912, 0.8509], ["O", 0.8096, 0.1511, 0.899], ["O", 0.1348, 0.497, 0.9062], ["Sc", 0.9255, 0.0546, 0.8778], ["Hf", 0.1116, 0.9609, 0.7536], ["O", 0.0169, 0.9315, 0.9012], ["Hf", 0.8486, 0.8205, 0.9312], ["O", 0.8824, 0.4307, 0.7808], ["O", 0.308, 0.5564, 0.7849], ["O", 0.0602, 0.7943, 0.728]]}, "definitions": "The barrier for holes is the channel's valence edge less the insulator's, and that for electrons is the insulator's conduction edge less the channel's. By our own rule, the glass's valence edge passes over one filled level for every 20 anions, which in oxides usually puts it 0.2 to 0.7 eV under the highest, and with nitrogen can put it further. Its conduction edge passes over up to as many empty levels that are spread over fewer than ten atoms.", "run_times": ["r²SCAN and HSE06 on the channel's crystal (4 atoms): 11 s on 16 vCPUs (Intel Xeon).", "melt, quench and vibrations of the glass with PET-MAD, 6 runs (103 atoms): 2,194 to 2,253 s each on 4 vCPUs (AMD EPYC).", "r²SCAN relaxation of the glass in the DFT code, 6 runs (103 atoms): 205 to 877 s each on 16 vCPUs (AMD EPYC, Intel Xeon).", "levels of the glass in the DFT code, once with HSE06 and twice with dielectric-dependent PBE0, 6 runs (103 atoms): 494 to 737 s each on 16 vCPUs (AMD EPYC, Intel Xeon).", "melt and quench of the insulator on the channel with PET-MAD, 10 runs (285 atoms): 763 to 2,072 s each on 16 vCPUs (AMD EPYC, Intel Xeon).", "r²SCAN relaxation of the stack in the DFT code, 10 runs (375 atoms): 367 to 863 s each on 16 vCPUs (AMD EPYC, Intel Xeon)."]}